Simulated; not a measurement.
{"formula": "Mg2Cu3Si", "space_group": "P6_3/mmc", "property": "dilute substitutional solute", "of": {"solute": "Ga"}, "method": {"name": "r²SCAN supercell, relaxed in a fixed cell and corrected for its strain", "program": "dft", "known_error": "In pure non-magnetic metals, plain r²SCAN missed 22 measured heats of solution by 0.13 eV on average and up to 0.5, 32 changes of volume by 0.6 Å³ and up to 3.8, with transition metals' the worst, and 18 bindings with a vacancy by 0.07 eV and up to 0.2, and all three heats at saturation were 0.3 to 0.7 eV too high; no compound was checked."}, "notes": ["One atom of Ga took the place of one of Si or Cu or Mg in a supercell of 48 atoms that repeats every 9.3 Å, and the atoms were relaxed in the fixed cell. Each of three unlike sites was calculated."], "structure": {"cell": {"a": 4.977, "c": 7.821}, "sites": [["Mg", "4f", "1/3", "2/3", 0.0607], ["Cu", "6h", 0.8316, 0.6632, 0.25], ["Si", "2a", 0, 0, 0]], "relaxed_in": "r²SCAN", "starting_structure": "a calculated one from the Materials Project"}, "values": {"replaces": "Si", "heat_of_solution_from_its_element_eV": -0.85, "chemical_potential_of_the_replaced_atom_for_that_heat_from_its_element_eV": -0.85, "heat_of_solution_at_saturation_eV": -0.02, "change_of_volume_Å3_per_solute_atom": 3.0}, "ground_state": {"method": "r²SCAN", "program": "dft", "energy_above_hull_meV_per_atom": 0, "magnetic_order": "none"}, "notes_on_the_results": {"notes": ["Its heat of solution on Si is −0.85 eV, counted from α-Ga (space group Cmce), so dissolving it gives off heat. That is for the growth of the host that favours the solute most, with a chemical potential, counted from the element at 0 K, of −0.85 eV for Si, in equilibrium with solid MgCu₂ from the Materials Project and solid Mg₂Cu from the Materials Project. The heat would be 0.14 eV on Cu and 0.28 eV on Mg, in the growth that favours each. So those differences needn't be site preferences. The Ga prefers the site of Si to that of Cu by 1.11 eV where the host is grown poorest in Si, the site of Si to that of Cu by 0.75 eV where it is poorest in Cu, and the site of Si to that of Mg by 0.45 eV where it is poorest in Mg. At saturation the heat on Si is −0.02 eV, with chemical potentials, counted from the elements at 0 K, of −0.83 eV for Ga and −0.85 eV for Si, in equilibrium with solid Mg₂Cu₃Ga from Alexandria. That heat depends on how stable solid Mg₂Cu₃Ga really is, for which only a predicted structure was used. With little or no cost even then, it may dissolve far beyond the dilute limit, or form a compound that isn't listed.", "With the Ga on Si, relaxing moves the nearest atoms: 6 Cu by 0.05 Å outwards; 6 Mg by 0.01 Å outwards. The Ga stays on the site, and as nearest neighbours has 6 Cu at 2.48 Å and 6 Mg at 2.92 Å. By the cell's stress and the host's bulk modulus, each atom of Ga would swell the crystal by 3.0 Å³, or 22% of a mean atom's volume. This state has no moments, and no run started with one on the solute.", "On Cu the Ga would change the volume by +4.6 Å³, and has 4 Cu at 2.42 to 2.55 Å, 2 Si at 2.53 Å and 6 Mg at 2.88 to 2.94 Å. On Mg it would change the volume by −2.5 Å³, and has 9 Cu at 2.78 to 2.89 Å, 4 Mg at 2.90 to 3.02 Å and 3 Si at 2.96 Å.", "No site between the atoms was calculated. Each cell was relaxed again after the Ga had been pushed 0.3 Å off its place, so that no symmetry could hold it. That gained no more than 0.02 eV. A lower form may still have been missed. Zero-point motion and the entropy of vibrations are left out."]}, "run_times": {"this_property": ["Choice of a supercell: 3 s on 16 vCPUs (AMD EPYC).", "r²SCAN single point (12 atoms, 960 k-points): 2.8 min on 4 vCPUs (Intel Xeon Platinum 8488C).", "r²SCAN single point, 8 runs: from 34 s (12 atoms, 960 k-points) to 3.9 min (48 atoms, 240 k-points) on 16 vCPUs, summing to 15 min.", "r²SCAN relaxation in a fixed cell, 9 runs (48 atoms, 3×3×3 k-mesh): from 20 s to 58 s (both of those: 4 steps) on 16 vCPUs, summing to 6.0 min.", "Together these used 5.8 vCPU-hours.", "Its runs, timed or not, include those on the perfect crystal, but not any shared ones behind its elements' energies and its competing phases."]}}